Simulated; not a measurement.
{"material": "K₀.₅Na₀.₅NbO₃/Na₀.₅Ag₀.₅TaO₃ on SrTiO₃(001)", "family": "junctions of perovskite oxides", "design": {"substrate": "SrTiO3", "face": "001", "first": "K0.5Na0.5NbO3", "second": "Na0.5Ag0.5TaO3"}, "junction": "K₀.₅Na₀.₅NbO₃/Na₀.₅Ag₀.₅TaO₃ on SrTiO₃(001)", "structure": "perovskite", "substrate": "SrTiO₃", "face": "(001)", "method": {"program": "dft", "version": "0.2.0 for most permittivities and relaxations of superlattices", "settings": "PAW at 520 eV. Each layer is relaxed in r²SCAN as a strained bulk crystal. Its band edges are those of a dielectric-dependent hybrid, which is PBE0 with its share of exact exchange set once to the inverse of the layer's electronic permittivity in r²SCAN. r²SCAN adds the shifts from a finer k-mesh and from spin–orbit coupling. The potentials at the atoms of an r²SCAN superlattice line up the two layers, whose middles are held while the interfaces relax, and the barriers are the mean of its two interfaces'."}, "check_against_measurements": {"summary": "The barrier for holes was compared with five measured junctions (Schafranek et al., 2011; Treske et al., 2015; Baniecki et al., 2017; Kim et al., 2019; Hoffmann et al., 2026), which are too few for a verdict. Two of the five are photoemission values that their authors think 0.3 and 0.4 eV too small, and two more junctions were left out since laboratories disagree. Its mean error was 0.58 eV in a value, more than the measured values' mean size of 0.34 eV, and 0.43 eV in a change between two junctions, which beats predicting no change (0.73 eV) only through one of the five. Two barriers calculated as 1.1 eV were measured as 0.16 and 0.30 eV, and one calculated as −0.54 eV as 0.15 eV. HSE06, which hadn't been chosen beforehand, did better on the same five, with 0.37 eV in a value and 0.16 eV in a change. The barrier for electrons did worse than predicting no change, with a mean error of 1.2 eV on six junctions, whose values were derived from valence offsets and gaps, or from tunnelling fits that their authors call underestimates (Kim et al., 2017 and 2019; Cho et al., 2021). Alloys and the gaps are unchecked.", "properties": {"barrier for holes": {"bar": "missed, with too few cases, an error in a change of 0.43 eV, against a bar of 0.35 and 0.73 for predicting no change, and an error in a value of 0.58 eV, against a bar of 0.17", "least_change_taken_as_resolved": "0.75 eV"}}, "failed": {"barrier for electrons": "an error in a change of 0.83 eV, against a bar of 0.13 and 0.27 for predicting no change"}}, "warnings": "An alloy is one small ordered cell, the interfaces are undoped, and the atoms don't vibrate. Whether a layer could be grown, or would relax its strain, separate or take another structure, is untested. Each bulk layer keeps a centre of inversion, so a ferroelectric is calculated unpolarised. The superlattice's free planes can polarise. In five junctions with a titanate, barring their moves in the plane changed the r²SCAN line-up by up to 0.05 eV. Relaxed in the DFT code's r²SCAN, eleven alloys' lattice constants lay from 0.1% below to 0.8% above the interpolated ones, so an alloy's strains can be out by that much. Two B cations in equal amounts are in rock-salt order, whose gap may be far from a random alloy's. The layers share an AO plane at one interface and a BO₂ plane at the other, and the barriers are the mean of the two. Those planes leave no charge even where the cations' valences differ, so any electron gas is left out.", "definitions": "The barrier for electrons is the second layer's conduction edge less the first's, and that for holes is the first's valence edge less the second's. Of the four methods, the last is the result, and the only one that the check against measurements speaks of. The substrate only sets the lattice in the plane. Strain is positive under tension, against a lattice that in an alloy is interpolated linearly between calculated ones.", "barriers_from_the_first_layer_into_the_second_eV": {"r²SCAN": {"electrons": 0.783, "holes": -0.523}, "HSE06": {"electrons": 0.876, "holes": -0.408}, "dielectric-dependent hybrid": {"electrons": 0.885, "holes": -0.393}, "that hybrid with spin–orbit coupling": {"electrons": 0.842, "holes": -0.474}}, "calculated_alignment": "staggered (type II)", "layers": [{"material": "K₀.₅Na₀.₅NbO₃", "is_an_ordered_model_of_an_alloy": true, "strains_along_the_cell_vectors_in_the_plane_percent": [-0.86, -0.86], "principal_strains_in_the_plane_percent": [-0.86, -0.86], "strain_along_the_growth_percent": 1.18, "mean_bonds_A": {"Nb–O": 1.977}, "mean_B_O_B_angles_degrees": {"in the plane": 167.0, "across the plane": 170.6}, "electronic_permittivity_r2scan": 5.58, "share_of_exact_exchange": 0.179, "orbitals_of_the_edges_r2scan": {"valence": {"O 2p": 0.998}, "conduction": {"O 2p": 0.012, "Nb 4d": 0.988}}, "gap_eV": {"r²SCAN": 2.1, "HSE06": 2.992, "dielectric-dependent hybrid": 3.136, "that hybrid with spin–orbit coupling": 3.11}, "structure_before_relaxing_A": {"symbols": ["O", "O", "O", "O", "O", "O", "O", "O", "O", "O", "O", "O", "Nb", "Nb", "Nb", "Nb", "K", "Na", "K", "Na"], "cell": [[5.524, 0.0, 0.0], [0.0, 5.524, 0.0], [0.0, 0.0, 7.921012]], "positions": [[1.2429, 1.5191, -0.198025], [4.0049, 1.2429, 0.198025], [1.5191, 4.2811, -0.198025], [4.2811, 4.0049, 0.198025], [0.2762, 0.0, 1.980253], [2.4858, 2.762, 1.980253], [1.2429, 1.5191, 4.158531], [4.0049, 1.2429, 3.762481], [1.5191, 4.2811, 4.158531], [4.2811, 4.0049, 3.762481], [-0.2762, 0.0, 5.940759], [3.0382, 2.762, 5.940759], [0.0, 0.0, 0.0], [2.762, 2.762, 0.0], [0.0, 0.0, 3.960506], [2.762, 2.762, 3.960506], [2.762, 0.0, 1.980253], [0.0, 2.762, 1.980253], [2.762, 0.0, 5.940759], [0.0, 2.762, 5.940759]]}, "structure_after_relaxing_A": {"symbols": ["O", "O", "O", "O", "O", "O", "O", "O", "O", "O", "O", "O", "Nb", "Nb", "Nb", "Nb", "K", "Na", "K", "Na"], "cell": [[5.524, 0.0, 0.0], [0.0, 5.524, 0.0], [0.0, 0.0, 7.97265]], "positions": [[1.229805, 1.532204, 7.80668], [4.019545, 1.257554, 0.00034], [1.504455, 4.266446, 7.972309], [4.294195, 3.991796, 0.165969], [0.086531, 0.139496, 1.993162], [2.622087, 2.675899, 1.993162], [1.229805, 1.532204, 4.152294], [4.019545, 1.257554, 3.985984], [1.504455, 4.266446, 3.986665], [4.294195, 3.991796, 3.820356], [5.437469, -0.139496, 5.979487], [2.901913, 2.848101, 5.979487], [-0.0, 0.0, 0.0], [2.762, 2.762, 0.0], [-0.0, 0.0, 3.986325], [2.762, 2.762, 3.986325], [2.787848, -0.02588, 1.993162], [0.032232, 2.729643, 1.993162], [2.736152, 0.02588, 5.979487], [-0.032232, 2.794357, 5.979487]]}}, {"material": "Na₀.₅Ag₀.₅TaO₃", "is_an_ordered_model_of_an_alloy": true, "strains_along_the_cell_vectors_in_the_plane_percent": [0.04, 0.04], "principal_strains_in_the_plane_percent": [0.04, 0.04], "strain_along_the_growth_percent": 0.35, "mean_bonds_A": {"Ta–O": 1.986}, "mean_B_O_B_angles_degrees": {"in the plane": 159.3, "across the plane": 161.4}, "electronic_permittivity_r2scan": 5.35, "share_of_exact_exchange": 0.187, "orbitals_of_the_edges_r2scan": {"valence": {"O 2p": 0.423, "Ag 4d": 0.575}, "conduction": {"Ta 5d": 1.0}}, "gap_eV": {"r²SCAN": 2.359, "HSE06": 3.459, "dielectric-dependent hybrid": 3.628, "that hybrid with spin–orbit coupling": 3.477}, "structure_before_relaxing_A": {"symbols": ["O", "O", "O", "O", "O", "O", "O", "O", "O", "O", "O", "O", "Ta", "Ta", "Ta", "Ta", "Na", "Ag", "Na", "Ag"], "cell": [[5.524, 0.0, 0.0], [0.0, 5.524, 0.0], [0.0, 0.0, 7.808303]], "positions": [[1.2429, 1.5191, -0.19519], [4.0049, 1.2429, 0.19519], [1.5191, 4.2811, -0.19519], [4.2811, 4.0049, 0.19519], [0.276225, 0.0, 1.952076], [2.485775, 2.762, 1.952076], [1.2429, 1.5191, 4.099341], [4.0049, 1.2429, 3.708962], [1.5191, 4.2811, 4.099341], [4.2811, 4.0049, 3.708962], [-0.276225, 0.0, 5.856227], [3.038225, 2.762, 5.856227], [0.0, 0.0, 0.0], [2.762, 2.762, 0.0], [0.0, 0.0, 3.904152], [2.762, 2.762, 3.904152], [2.762, 0.0, 1.952076], [0.0, 2.762, 1.952076], [2.762, 0.0, 5.856227], [0.0, 2.762, 5.856227]]}, "structure_after_relaxing_A": {"symbols": ["O", "O", "O", "O", "O", "O", "O", "O", "O", "O", "O", "O", "Ta", "Ta", "Ta", "Ta", "Na", "Ag", "Na", "Ag"], "cell": [[5.524, 0.0, 0.0], [0.0, 5.524, 0.0], [0.0, 0.0, 7.837487]], "positions": [[1.211786, 1.550191, 7.515585], [3.923108, 1.16115, 0.003491], [1.600892, 4.36285, 7.833996], [4.312214, 3.973809, 0.321902], [0.201642, 0.250763, 1.959372], [2.507447, 2.566287, 1.959372], [1.211786, 1.550191, 4.240646], [3.923108, 1.16115, 3.915252], [1.600892, 4.36285, 3.922235], [4.312214, 3.973809, 3.596841], [5.322358, -0.250763, 5.878115], [3.016553, 2.957713, 5.878115], [0.0, 0.0, -0.0], [2.762, 2.762, -0.0], [0.0, 0.0, 3.918744], [2.762, 2.762, 3.918744], [2.782066, -0.020359, 1.959372], [0.03468, 2.725692, 1.959372], [2.741934, 0.020359, 5.878115], [-0.03468, 2.798308, 5.878115]]}}], "superlattice": {"thicknesses_A": {"K₀.₅Na₀.₅NbO₃": 21.9, "Na₀.₅Ag₀.₅TaO₃": 25.5}, "atoms_held": [1, 3, 6, 8, 11, 14, 17, 20, 23, 26, 29, 31, 34, 36, 39, 42, 45, 48, 51, 53, 56, 59, 63, 66, 70, 73, 76, 79, 82, 85, 89, 92, 95, 98, 102, 105, 108, 111, 115, 118], "structure_before_relaxing_A": {"symbols": ["O", "O", "O", "O", "O", "O", "O", "O", "O", "O", "O", "O", "O", "O", "O", "O", "O", "O", "O", "O", "O", "O", "O", "O", "O", "O", "O", "O", "O", "O", "O", "O", "O", "Nb", "Nb", "Nb", "Nb", "Nb", "Nb", "Nb", "Nb", "Nb", "Nb", "Nb", "K", "K", "K", "Na", "Na", "Na", "K", "K", "Na", "Na", "Na", "O", "O", "O", "O", "O", "O", "O", "O", "O", "O", "O", "O", "O", "O", "O", "O", "O", "O", "O", "O", "O", "O", "O", "O", "O", "O", "O", "O", "O", "O", "O", "O", "O", "O", "O", "O", "O", "O", "O", "Ta", "Ta", "Ta", "Ta", "Ta", "Ta", "Ta", "Ta", "Ta", "Ta", "Ta", "Ta", "Ta", "Na", "Na", "Na", "Ag", "Ag", "Ag", "Na", "Na", "Na", "Na", "Ag", "Ag", "Ag"], "cell": [[5.524, 0.0, 0.0], [0.0, 5.524, 0.0], [0.0, 0.0, 47.39662]], "positions": [[1.229805, 1.532204, 47.230651], [1.229805, 1.532204, 7.80668], [1.229805, 1.532204, 15.77933], [4.019545, 1.257554, 7.97299], [4.019545, 1.257554, 15.94564], [1.504455, 4.266446, 47.39628], [1.504455, 4.266446, 7.972309], [1.504455, 4.266446, 15.944959], [4.294195, 3.991796, 8.138619], [4.294195, 3.991796, 16.111269], [0.086531, 0.139496, 1.993162], [0.086531, 0.139496, 9.965812], [0.086531, 0.139496, 17.938462], [2.622087, 2.675899, 1.993162], [2.622087, 2.675899, 9.965812], [2.622087, 2.675899, 17.938462], [1.229805, 1.532204, 4.152294], [1.229805, 1.532204, 12.124944], [1.229805, 1.532204, 20.097594], [4.019545, 1.257554, 3.985984], [4.019545, 1.257554, 11.958634], [4.019545, 1.257554, 19.931284], [1.504455, 4.266446, 3.986665], [1.504455, 4.266446, 11.959315], [1.504455, 4.266446, 19.931965], [4.294195, 3.991796, 3.820356], [4.294195, 3.991796, 11.793006], [4.294195, 3.991796, 19.765656], [5.437469, 5.384504, 5.979487], [5.437469, 5.384504, 13.952137], [2.901913, 2.848101, 5.979487], [2.901913, 2.848101, 13.952137], [2.901913, 2.848101, 21.924787], [0.0, 0.0, 0.0], [0.0, 0.0, 7.97265], [0.0, 0.0, 15.9453], [2.762, 2.762, 7.97265], [2.762, 2.762, 15.9453], [0.0, 0.0, 3.986325], [0.0, 0.0, 11.958975], [0.0, 0.0, 19.931625], [2.762, 2.762, 3.986325], [2.762, 2.762, 11.958975], [2.762, 2.762, 19.931625], [2.787848, 5.49812, 1.993162], [2.787848, 5.49812, 9.965812], [2.787848, 5.49812, 17.938462], [0.032232, 2.729643, 1.993162], [0.032232, 2.729643, 9.965812], [0.032232, 2.729643, 17.938462], [2.736152, 0.02588, 5.979487], [2.736152, 0.02588, 13.952137], [5.491768, 2.794357, 5.979487], [5.491768, 2.794357, 13.952137], [5.491768, 2.794357, 21.924787], [1.211786, 1.550191, 23.562257], [1.211786, 1.550191, 31.399744], [1.211786, 1.550191, 39.237231], [3.923108, 1.16115, 23.88765], [3.923108, 1.16115, 31.725137], [3.923108, 1.16115, 39.562624], [3.923108, 1.16115, 0.003491], [1.600892, 4.36285, 23.880668], [1.600892, 4.36285, 31.718155], [1.600892, 4.36285, 39.555642], [4.312214, 3.973809, 24.206061], [4.312214, 3.973809, 32.043548], [4.312214, 3.973809, 39.881035], [4.312214, 3.973809, 0.321902], [0.201642, 0.250763, 25.843531], [0.201642, 0.250763, 33.681018], [0.201642, 0.250763, 41.518505], [2.507447, 2.566287, 25.843531], [2.507447, 2.566287, 33.681018], [2.507447, 2.566287, 41.518505], [1.211786, 1.550191, 28.124805], [1.211786, 1.550191, 35.962292], [1.211786, 1.550191, 43.799779], [3.923108, 1.16115, 27.799411], [3.923108, 1.16115, 35.636898], [3.923108, 1.16115, 43.474385], [1.600892, 4.36285, 27.806394], [1.600892, 4.36285, 35.643881], [1.600892, 4.36285, 43.481368], [4.312214, 3.973809, 27.481], [4.312214, 3.973809, 35.318487], [4.312214, 3.973809, 43.155974], [5.322358, 5.273237, 21.924787], [5.322358, 5.273237, 29.762274], [5.322358, 5.273237, 37.599761], [5.322358, 5.273237, 45.437248], [3.016553, 2.957713, 29.762274], [3.016553, 2.957713, 37.599761], [3.016553, 2.957713, 45.437248], [0.0, 0.0, 23.884159], [0.0, 0.0, 31.721646], [0.0, 0.0, 39.559133], [2.762, 2.762, 23.884159], [2.762, 2.762, 31.721646], [2.762, 2.762, 39.559133], [2.762, 2.762, -0.0], [0.0, 0.0, 27.802903], [0.0, 0.0, 35.64039], [0.0, 0.0, 43.477877], [2.762, 2.762, 27.802903], [2.762, 2.762, 35.64039], [2.762, 2.762, 43.477877], [2.782066, 5.503641, 25.843531], [2.782066, 5.503641, 33.681018], [2.782066, 5.503641, 41.518505], [0.03468, 2.725692, 25.843531], [0.03468, 2.725692, 33.681018], [0.03468, 2.725692, 41.518505], [2.741934, 0.020359, 21.924787], [2.741934, 0.020359, 29.762274], [2.741934, 0.020359, 37.599761], [2.741934, 0.020359, 45.437248], [5.48932, 2.798308, 29.762274], [5.48932, 2.798308, 37.599761], [5.48932, 2.798308, 45.437248]]}, "structure_after_relaxing_A": {"symbols": ["O", "O", "O", "O", "O", "O", "O", "O", "O", "O", "O", "O", "O", "O", "O", "O", "O", "O", "O", "O", "O", "O", "O", "O", "O", "O", "O", "O", "O", "O", "O", "O", "O", "Nb", "Nb", "Nb", "Nb", "Nb", "Nb", "Nb", "Nb", "Nb", "Nb", "Nb", "K", "K", "K", "Na", "Na", "Na", "K", "K", "Na", "Na", "Na", "O", "O", "O", "O", "O", "O", "O", "O", "O", "O", "O", "O", "O", "O", "O", "O", "O", "O", "O", "O", "O", "O", "O", "O", "O", "O", "O", "O", "O", "O", "O", "O", "O", "O", "O", "O", "O", "O", "O", "Ta", "Ta", "Ta", "Ta", "Ta", "Ta", "Ta", "Ta", "Ta", "Ta", "Ta", "Ta", "Ta", "Na", "Na", "Na", "Ag", "Ag", "Ag", "Na", "Na", "Na", "Na", "Ag", "Ag", "Ag"], "cell": [[5.524, 0.0, 0.0], [0.0, 5.524, 0.0], [0.0, 0.0, 47.39662]], "positions": [[1.203299, 1.54574, 47.203736], [1.229805, 1.532204, 7.80668], [1.183721, 1.557354, 15.761029], [4.019545, 1.257554, 7.97299], [3.971066, 1.228874, 15.951507], [1.565078, 4.309358, 47.377502], [1.504455, 4.266446, 7.972309], [1.467519, 4.257394, 15.962915], [4.294195, 3.991796, 8.138619], [4.267434, 3.994341, 16.126407], [0.091866, 0.191181, 1.995159], [0.086531, 0.139496, 9.965812], [0.091689, 0.158613, 17.952259], [2.576907, 2.640113, 1.993592], [2.622087, 2.675899, 9.965812], [2.577923, 2.654566, 17.94392], [1.185314, 1.560294, 4.187792], [1.229805, 1.532204, 12.124944], [1.197148, 1.535262, 20.165151], [3.971339, 1.225205, 3.99292], [4.019545, 1.257554, 11.958634], [3.926999, 1.133957, 20.001445], [1.473114, 4.259716, 3.969027], [1.504455, 4.266446, 11.959315], [1.578693, 4.292038, 20.020557], [4.274325, 3.989725, 3.803343], [4.294195, 3.991796, 11.793006], [4.393369, 3.87349, 19.664776], [5.431142, 5.371969, 5.981329], [5.437469, 5.384504, 13.952137], [2.888737, 2.854471, 5.976441], [2.901913, 2.848101, 13.952137], [3.021575, 2.892525, 21.904285], [0.072448, 0.009356, 0.00302], [0.0, 0.0, 7.97265], [0.066354, 0.040342, 15.944735], [2.762, 2.762, 7.97265], [2.835886, 2.771084, 15.962809], [0.081402, 0.037594, 3.992727], [0.0, 0.0, 11.958975], [0.009823, 0.096163, 19.955691], [2.850912, 2.762058, 3.977755], [2.762, 2.762, 11.958975], [2.838021, 2.851677, 19.937293], [2.828166, 5.481826, 1.998795], [2.787848, 5.49812, 9.965812], [2.80279, 5.504264, 17.950517], [0.146111, 2.770421, 2.040956], [0.032232, 2.729643, 9.965812], [0.137179, 2.813932, 17.891031], [2.749773, 0.02147, 5.985373], [2.736152, 0.02588, 13.952137], [5.553989, 2.834096, 6.001954], [5.491768, 2.794357, 13.952137], [5.553523, 2.903294, 21.860429], [1.191216, 1.566204, 23.521664], [1.211786, 1.550191, 31.399744], [1.210941, 1.549922, 39.23874], [3.90748, 1.133292, 23.875062], [3.923108, 1.16115, 31.725137], [3.920966, 1.159247, 39.557228], [3.925835, 1.148854, -0.062933], [1.598661, 4.347357, 23.81822], [1.600892, 4.36285, 31.718155], [1.598931, 4.360903, 39.560486], [4.347607, 3.933014, 24.128789], [4.312214, 3.973809, 32.043548], [4.311593, 3.972793, 39.883675], [4.352268, 3.919315, 0.319757], [0.210934, 0.223338, 25.822332], [0.201642, 0.250763, 33.681018], [0.189141, 0.256177, 41.519402], [2.513264, 2.581725, 25.825966], [2.507447, 2.566287, 33.681018], [2.51362, 2.560493, 41.52098], [1.214436, 1.551821, 28.101374], [1.211786, 1.550191, 35.962292], [1.203499, 1.561929, 43.805014], [3.9272, 1.159681, 27.777096], [3.923108, 1.16115, 35.636898], [3.919407, 1.158033, 43.487305], [1.608478, 4.364779, 27.804156], [1.600892, 4.36285, 35.643881], [1.607337, 4.369246, 43.463465], [4.321676, 3.968357, 27.473897], [4.312214, 3.973809, 35.318487], [4.316729, 3.97222, 43.174356], [5.332587, 5.283369, 21.903325], [5.327408, 5.280036, 29.754692], [5.322358, 5.273237, 37.599761], [5.345971, 5.277624, 45.438068], [3.016587, 2.946728, 29.755811], [3.016553, 2.957713, 37.599761], [2.982843, 2.965244, 45.442533], [0.018673, 0.062163, 23.84678], [0.0, 0.0, 31.721646], [0.001624, 0.001722, 39.560296], [2.792671, 2.800405, 23.867741], [2.762, 2.762, 31.721646], [2.765058, 2.761295, 39.560914], [2.86588, 2.759736, 0.016906], [0.003899, 0.006862, 27.790215], [0.0, 0.0, 35.64039], [0.021293, 0.005519, 43.484258], [2.768698, 2.771416, 27.791451], [2.762, 2.762, 35.64039], [2.781099, 2.760592, 43.479336], [2.78297, 5.526196, 25.831558], [2.782066, 5.503641, 33.681018], [2.795661, 5.50304, 41.518533], [0.05119, 2.739766, 25.818489], [0.03468, 2.725692, 33.681018], [0.042361, 2.733119, 41.522817], [2.75272, 0.093494, 21.922417], [2.743403, 0.028272, 29.756279], [2.741934, 0.020359, 37.599761], [2.793625, -0.002346, 45.420166], [5.494394, 2.801109, 29.754351], [5.48932, 2.798308, 37.599761], [5.530272, 2.806755, 45.46431]]}}, "run_times": ["r²SCAN relaxation of a strained layer in the DFT code, 4 runs (20 atoms): 37 to 44 s each on 16 vCPUs (AMD EPYC, Intel Xeon).", "r²SCAN bands and permittivity of a strained layer in the DFT code, 2 runs (20 atoms): 63 to 180 s each on 16 vCPUs (AMD EPYC, Intel Xeon).", "r²SCAN, HSE06, dielectric-dependent hybrid and spin–orbit levels of a strained layer in the DFT code, 2 runs (20 atoms): 89 to 99 s each on 16 vCPUs (AMD EPYC).", "r²SCAN relaxation of the superlattice (120 atoms): 525 s on 16 vCPUs (AMD EPYC)."]}